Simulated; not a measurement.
{"reaction": "PMe2Ph → PMe2 + Ph", "what": "Loss of Ph from dimethyl(phenyl)phosphine as a radical, in the gas", "ligands": {"Me": "methyl", "Ph": "phenyl"}, "about": "Each species is calculated as one uncharged molecule in vacuum, in its lowest form found, whatever its form in a real solid, liquid or vapour. Molecules are chosen to fill series, and some have never been made.", "series": ["Loss of Ph from MMe2Ph as a radical, in the gas", "Loss of X from PMe2X as a radical, in the gas", "Loss of Ph from PPhZ2 as a radical, in the gas"], "method": {"program": "The DFT code, in Gaussian basis sets, with all electrons and scalar relativity (X2C).", "structures": "Shapes, conformers and spins were searched with the learned potential OrbMol-v2. The lowest few of each spin were then relaxed in PBE0-D3(BJ), which also gave the harmonic vibrations. That used x2c-TZVPPall on C and H, and the energies' basis on other atoms.", "energies": "Single points on those structures, each with a search for lower electronic states, in x2c-TZVPPall (quadruple zeta from K on) with added diffuse functions, and with no counterpoise correction. Open shells are unrestricted, and so is a singlet where that lowers it. Each species has the spin that is lowest in ωB97M-V, which is the main method. ωB97M(2) is a double hybrid.", "CCSD(T)": "On restricted Hartree–Fock orbitals, in x2c-TZVPPall, plus MP2's change on going to x2c-QZVPPall with added diffuse functions. Hf to Hg instead have cc-pwCVTZ-PP and cc-pwCVQZ-PP, with core potentials. The valence is correlated, with any shells just under it, and the rest is frozen. It isn't extrapolated to a complete basis.", "thermal_terms": "An ideal gas at 1 bar, of rigid rotors with PBE0-D3(BJ)'s unscaled harmonic vibrations. The entropy of modes under about 100 cm⁻¹ is damped by Grimme's formula. Only one conformer counts, so entropies and free energies of floppy molecules are rough. All the methods share these terms, and the spin–orbit shift.", "charges_and_bond_orders": "Intrinsic charges and spin populations come from the DFT code's own form of intrinsic atomic orbitals, and bond orders are Wiberg–Mayer indices in similar orbitals.", "spin_orbit_coupling": "Only degenerate radicals' first-order lowering is counted, from their PBE0 orbitals, or for a free atom from the DFT code's built-in PBE atom."}, "check_against_measurements": "This reaction counts as unchecked, as the check had too few cases like it. On 36 measured main-group bond enthalpies (nearly all to H, halogens or alkyls, and none of them to Ga or In), ωB97M-V is off by a mean of 10 kJ/mol (3.1%), and passes the marks that were set beforehand.", "check_of_the_search": "Of 139 random reactions that were searched again, with 2.5 times the effort and other random starts, 0 of 263 species and 2 of 32 saddles came out over 4 kJ/mol lower. The largest fall in a barrier was 41 kJ/mol (13%). The reaction enthalpies moved by a mean of 0.1 kJ/mol (0.04%). That leaves out 1 whose repeat hadn't ended.", "products_less_reactants": {"enthalpy_at_298_K_kJ_per_mol": {"ωB97M-V": 356.4, "PBE0-D3(BJ)": 341.7, "r²SCAN-D4": 322.2, "ωB97M(2)": 360.9, "CCSD(T)": 351.2}, "agreement": "The 5 values agree on its sign. They span 39 kJ/mol, or 11% of ωB97M-V's.", "its_parts_kJ_per_mol": {"ωB97M-V electronic energy": 368.8, "spin–orbit shift": 0.0, "PBE0-D3(BJ) zero-point energy": -14.7, "heating to 298 K": 2.2}, "PBE0-D3(BJ)_entropy_at_298_K_J_per_mol_K": 181, "ωB97M-V_Gibbs_energy_at_1_bar_kJ_per_mol": {"298 K": 302, "500 K": 265, "700 K": 228}, "D3(BJ)_dispersion's_part_of_PBE0's_value_kJ_per_mol": 16.3}, "the_broken_bond_in_PBE0-D3(BJ)": {"ligand": "Ph", "distances_Å": {"P–C": 1.829}, "bond_order": 0.96, "relaxed_force_constant_N_per_m": 299, "ligand's_intrinsic_charge_e": -0.22, "ligand's_Bader_charge_e": -0.58, "electronic_energy_to_part_the_unrelaxed_fragments_kJ_per_mol": 367, "their_relaxation_afterwards_kJ_per_mol": {"the rest": -2, "the ligand": -12}}, "ceilings_on_the_rate": {"method": "A rough ceiling, as no path was searched: the equilibrium constant, times the rate at which the two products would rejoin if every collision of hard spheres 5 Å across did so, and at most kT/h. A barrier to rejoining, a change of spin or the need to line up makes the real rate lower, perhaps by powers of ten. It's the forward rate alone, in the high-pressure limit, so a small molecule at a reactor's pressure can be far slower, and a surface far faster. The rates aren't checked against measurements, and an error of 10 kJ/mol changes one 8-fold at 300 °C. The methods share their entropies, whose error can be tenfold too, and isn't in the spread.", "200 °C": {"log10_of_the_rate_per_s": {"ωB97M-V": -20.0, "PBE0-D3(BJ)": -18.3, "r²SCAN-D4": -16.2, "ωB97M(2)": -20.5, "CCSD(T)": -19.4}, "spread_across_methods_in_powers_of_ten": 4.3, "in_ωB97M-V": {"set_by": "the products' parting", "ΔH_kJ_per_mol": 355, "log10_of_the_prefactor_of_exp(−ΔH/RT)_per_s": 19.2}}, "300 °C": {"log10_of_the_rate_per_s": {"ωB97M-V": -13.1, "PBE0-D3(BJ)": -11.8, "r²SCAN-D4": -10.0, "ωB97M(2)": -13.5, "CCSD(T)": -12.7}, "spread_across_methods_in_powers_of_ten": 3.5, "in_ωB97M-V": {"set_by": "the products' parting", "ΔH_kJ_per_mol": 354, "log10_of_the_prefactor_of_exp(−ΔH/RT)_per_s": 19.1}}, "400 °C": {"log10_of_the_rate_per_s": {"ωB97M-V": -8.3, "PBE0-D3(BJ)": -7.2, "r²SCAN-D4": -5.7, "ωB97M(2)": -8.7, "CCSD(T)": -7.9}, "spread_across_methods_in_powers_of_ten": 3.0, "in_ωB97M-V": {"set_by": "the products' parting", "ΔH_kJ_per_mol": 353, "log10_of_the_prefactor_of_exp(−ΔH/RT)_per_s": 19.1}}}, "species": [{"species": "PMe2Ph", "name": "dimethyl(phenyl)phosphine", "formula": "C8H11P", "spin": "singlet", "starts_relaxed": {"by the learned potential": 24, "by DFT, until clearly higher": 2}, "in_PBE0-D3(BJ)": {"bonds_to_the_centre": [{"ligand": "Me", "count": 2, "distances_Å": {"P–C": 1.843}, "bond_order": 0.97, "relaxed_force_constant_N_per_m": 284, "ligand's_intrinsic_charge_e": -0.17}, {"ligand": "Ph", "count": 1, "distances_Å": {"P–C": 1.829}, "bond_order": 0.96, "relaxed_force_constant_N_per_m": 299, "ligand's_intrinsic_charge_e": -0.22}], "angles_degrees": {"C–P–C": [99, 102]}, "centre's_charge_e": {"intrinsic": 0.57, "Bader": 1.58}, "dipole_moment_D": 1.27, "highest_filled_level_eV": -6.23, "orbital_gap_eV": 5.72, "zero_point_energy_kJ_per_mol": 438.3, "entropy_at_298_K_J_per_mol_K": 400, "strongest_harmonic_infrared_bands_[cm⁻¹,km/mol]": [[718, 39], [763, 31], [959, 27], [3043, 29], [3210, 34]], "atoms_Å": "P 0.000 0.000 0.000; C 0.535 -0.676 1.629; H 1.182 0.053 2.120; H -0.314 -0.904 2.277; H 1.114 -1.586 1.471; C -1.142 1.311 0.585; H -0.540 2.094 1.049; H -1.870 0.949 1.315; H -1.668 1.758 -0.260; C -2.538 -1.186 -0.556; C -3.342 -2.232 -0.989; C -2.775 -3.436 -1.376; C -1.396 -3.586 -1.340; C -0.595 -2.537 -0.922; C -1.153 -1.325 -0.510; H -3.003 -0.257 -0.253; H -4.417 -2.104 -1.020; H -3.404 -4.252 -1.712; H -0.942 -4.520 -1.648; H 0.484 -2.656 -0.922"}}, {"species": "PMe2", "name": "dimethylphosphorus", "formula": "C2H6P", "spin": "doublet", "⟨S²⟩_in_ωB97M-V": 0.753, "starts_relaxed": {"by the learned potential": 16, "by DFT, until clearly higher": 1}, "in_PBE0-D3(BJ)": {"bonds_to_the_centre": [{"ligand": "Me", "count": 2, "distances_Å": {"P–C": 1.839}, "bond_order": 1.02, "relaxed_force_constant_N_per_m": 285, "ligand's_intrinsic_charge_e": -0.17}], "angles_degrees": {"C–P–C": [98]}, "centre's_charge_e": {"intrinsic": 0.34, "Bader": 1.01}, "centre's_intrinsic_spin_population": 0.97, "dipole_moment_D": 1.52, "highest_filled_level_eV": -5.94, "orbital_gap_eV": 3.81, "zero_point_energy_kJ_per_mol": 193.1, "entropy_at_298_K_J_per_mol_K": 293, "strongest_harmonic_infrared_bands_[cm⁻¹,km/mol]": [[718, 21], [967, 27], [1459, 22], [3030, 22], [3103, 15]], "atoms_Å": "P 0.000 0.000 0.000; C 0.549 -0.385 -1.713; H -0.306 -0.633 -2.349; H 1.062 0.476 -2.142; H 1.233 -1.237 -1.720; C -0.792 -1.613 0.393; H -1.197 -1.593 1.405; H -0.068 -2.429 0.323; H -1.608 -1.826 -0.304"}}, {"species": "Ph", "name": "phenyl radical", "formula": "C6H5", "smiles": "[c]1ccccc1", "spin": "doublet", "⟨S²⟩_in_ωB97M-V": 0.759}], "run_times": ["search over shapes, conformers and spins, with the learned potential OrbMol-v2, 3 runs (9 to 20 atoms): 14 to 69 s each on 4 vCPUs (AMD EPYC).", "PBE0-D3(BJ) relaxations and vibrations, in the DFT code (20 atoms): 137 s on 8 vCPUs (AMD EPYC).", "single points in four functionals, with PBE0's charges and bond orders, in the DFT code (20 atoms): 107 s on 8 vCPUs (AMD EPYC).", "PBE0-D3(BJ) relaxations and vibrations, in the DFT code, 2 runs (9 to 11 atoms): 28 to 53 s each on 4 vCPUs (AMD EPYC).", "single points in four functionals, with PBE0's charges and bond orders, in the DFT code, 2 runs (9 to 11 atoms): 41 to 57 s each on 4 vCPUs (AMD EPYC).", "CCSD(T) in a triple-zeta basis, and MP2 in a quadruple-zeta one, in the DFT code, 2 runs (11 to 20 atoms): 76 to 615 s each on 16 vCPUs (AMD EPYC).", "CCSD(T) in a triple-zeta basis, and MP2 in a quadruple-zeta one, in the DFT code (9 atoms): 36 s on 8 vCPUs (AMD EPYC).", "PBE0-D3(BJ) single points of the two unrelaxed fragments, in the DFT code (9 atoms): 7 s on 4 vCPUs (AMD EPYC)."]}